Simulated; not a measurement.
{"formula": "BaCa2Ge4", "space_group": "Immm", "property": "electric field gradients and quadrupole couplings", "method": {"name": "r²SCAN", "program": "dft", "known_error": "In our tests on 74 crystals, 83 quadrupole couplings of various elements lay typically 10% from the measured ones, and within 25% four times in five, though small ones can be far off."}, "notes": ["The gradients are for atoms at rest. Vzz is the tensor's principal value of largest size. A coupling is the size of eQVzz/h, for the isotope's tabulated quadrupole moment Q (Stone, IAEA, INDC(NDS)-0833, 2021). A site's number counts its element's sites in the structure's order."], "caution": "Some of these results are doubtful; see the notes after them.", "structure": {"cell": {"a": 4.118, "b": 4.748, "c": 18.721}, "sites": [["Ba", "2a", 0, 0, 0], ["Ca", "4j", 0.5, 0, 0.1828], ["Ge", "4i", 0, 0, 0.4253], ["Ge", "4j", 0.5, 0, 0.3451]], "relaxed_in": "r²SCAN", "starting_structure": "a calculated one from the Alexandria database"}, "values": {"sites": {"Ba": {"Vzz_1e21_V_per_m2": -4.72, "asymmetry": 0.33, "Vzz_axis": "along a", "isotope": "137Ba", "quadrupole_coupling_size_MHz": 26.9, "highest_NQR_line_MHz": 13.7}, "Ca": {"Vzz_1e21_V_per_m2": -0.22, "asymmetry": 0.98, "isotope": "43Ca", "quadrupole_coupling_size_MHz": 0.212, "highest_NQR_line_MHz": 0.041}, "Ge1": {"Vzz_1e21_V_per_m2": -13.8, "asymmetry": 0.33, "isotope": "73Ge", "quadrupole_coupling_size_MHz": 65.6, "highest_NQR_line_MHz": 10.8}, "Ge2": {"Vzz_1e21_V_per_m2": -9.24, "asymmetry": 0.1, "isotope": "73Ge", "quadrupole_coupling_size_MHz": 43.8, "highest_NQR_line_MHz": 7.29}}}, "ground_state": {"method": "r²SCAN", "program": "dft", "energy_above_hull_meV_per_atom": 41, "magnetic_order": "none"}, "notes_on_the_results": {"notes": ["At Ca, Ge1 and Ge2, a coarser mesh of k-points may change the gradient by up to a quarter, or by 0.04 × 10²¹ V/m² where it is small.", "Where the asymmetry is near 1, Vzz's sign and axis say little."]}, "run_times": {"this_property": ["r²SCAN single point with electric field gradients, 2 runs (7 atoms): 14 s (1,024 k-points) and 23 s (2,160 k-points) on 16 vCPUs (AMD EPYC)."]}}